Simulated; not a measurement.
{"formula": "LaCoGa", "space_group": "P2_1/c", "property": "plasma frequency and Fermi velocity", "method": {"name": "r²SCAN", "program": "The DFT code and BoltzTraP2 26.3.1", "known_error": "In our tests on 28 metals, its plasma frequencies missed the measured ones by 13% in the median and were mostly too high, most of all in the magnets Fe and FeSn, at 1.7 and 2.6 times the measured."}, "notes": ["BoltzTraP2 interpolated the bands from 611 irreducible k-points. The sums over the Fermi surface are at 300 K, without spin–orbit coupling. The plasma frequency is Drude's, unscreened. All electrons are taken to have one mean free path λ, which isn't calculated. Correlations that make electrons heavier are left out.", "The remaining notes are on the crystal's structure and ground state.", "r²SCAN puts the magnetic metals Cr, Fe and Co too low in energy beside many of their compounds, so one that has been made can seem unstable, most of all where that element is among its competing phases."], "caution": "The crystal's structure or ground state is in some doubt; see the notes after the results.", "structure": {"cell": {"a": 6.034, "b": 6.19, "c": 8.499, "beta": 128.57}, "sites": [["La", "4e", 0.1808, 0.1402, 0.3988], ["Co", "4e", 0.3433, 0.6288, 0.3398], ["Ga", "4e", 0.3361, 0.6422, 0.6177]], "relaxed_in": "r²SCAN", "starting_structure": "a calculated one from the Alexandria database"}, "values": {"plasma_frequency_eV": 2.05, "rms_fermi_velocity_1e5_m_per_s": 2.29, "resistivity_times_mean_free_path_1e-16_ohm_m2": 28.8, "lowest_plasma_frequency_eV": 1.81, "highest_plasma_frequency_eV": 2.4, "resistivity_times_mean_free_path_along_best_axis_1e-16_ohm_m2": 21.3, "resistivity_times_mean_free_path_along_worst_axis_1e-16_ohm_m2": 38.8}, "ground_state": {"method": "r²SCAN", "program": "dft", "energy_above_hull_meV_per_atom": 69, "magnetic_order": "none"}, "notes_on_the_results": {"notes": ["The plasma frequency is 2.40 eV at 9° from the normal to the ab plane, 1.89 at 9° from a and 1.81 along b, with a root mean square of 2.05. On their own k-mesh, these sums have 0.63 states per eV and atom at the Fermi level.", "The resistivity times λ is 21.3 × 10⁻¹⁶ Ω m² at 11° from the normal to the ab plane, 32.0 at 11° from a and 38.8 along b, with a harmonic mean of 28.8.", "The remaining notes are on the crystal's structure and ground state.", "Another structure of this formula, one built by analogy with a form of CeCoGa, in space group C2/m, lies 12 meV per atom below the crystal."]}, "run_times": {"this_property": ["r²SCAN single point with band energies, 5 runs (12 atoms, 200 k-points): from 17 s (bands at 248 k-points) to 54 s (bands at 611 k-points) on 16 vCPUs, summing to 2.6 min.", "BoltzTraP2, band interpolation and Boltzmann transport, 3 runs (12 atoms, 7 bands): from 3 s (87 irreducible k-points) to 5 s (611 irreducible k-points) on 4 vCPUs (AMD EPYC), summing to 11 s.", "Together these used 43 vCPU-minutes."]}}